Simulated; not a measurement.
{"formula": "Co2FeSi", "space_group": "Fm-3m", "property": "dilute substitutional solute", "of": {"solute": "Pd"}, "method": {"name": "r²SCAN supercell, relaxed in a fixed cell and corrected for its strain", "program": "dft", "known_error": "In pure non-magnetic metals, plain r²SCAN missed 22 measured heats of solution by 0.13 eV on average and up to 0.5, 32 changes of volume by 0.6 Å³ and up to 3.8, with transition metals' the worst, and 18 bindings with a vacancy by 0.07 eV and up to 0.2, and all three heats at saturation were 0.3 to 0.7 eV too high; no compound was checked; no magnet was checked in this functional."}, "notes": ["One atom of Pd took the place of one of Si or Fe or Co in a ferromagnetic supercell of 64 atoms that repeats every 9.7 Å, and the atoms were relaxed in the fixed cell. Each of three unlike sites was calculated.", "The remaining notes are on the crystal's structure and ground state.", "r²SCAN can give a metal moments that are too large, or that the real one lacks, and can choose the wrong order."], "structure": {"cell": {"a": 5.6}, "sites": [["Co", "8c", 0.25, 0.25, 0.25], ["Fe", "4a", 0, 0, 0], ["Si", "4b", 0.5, 0.5, 0.5]], "relaxed_in": "r²SCAN", "starting_structure": "a calculated one from the Materials Project"}, "values": {"replaces": "Si", "heat_of_solution_from_its_element_eV": 0.55, "chemical_potential_of_the_replaced_atom_for_that_heat_from_its_element_eV": -1.23, "heat_of_solution_at_saturation_eV": 0.95, "change_of_volume_Å3_per_solute_atom": 1.2, "solute_moment_μB": 0.1}, "ground_state": {"method": "r²SCAN", "program": "dft", "energy_above_hull_meV_per_atom": 0, "magnetic_order": "ferromagnetic"}, "notes_on_the_results": {"notes": ["Its heat of solution on Si is 0.55 eV, counted from fcc Pd (space group Fm-3m, ferromagnetic in r²SCAN, unlike the real metal; the moments lower that metal by about 10 meV per Pd atom). That is for the growth of the host that favours the solute most, with a chemical potential, counted from the element at 0 K, of −1.23 eV for Si, in equilibrium with elemental Co and solid Fe₃Co₄ from Alexandria. The heat would be 0.57 eV on Fe and 0.66 eV on Co, in the growth that favours each. So those differences needn't be site preferences. The Pd prefers the site of Si to that of Fe by 0.26 eV where the host is grown poorest in Si, the site of Fe to that of Si by 0.27 eV where it is poorest in Fe, and the site of Co to that of Fe by 0.34 eV where it is poorest in Co. At saturation the heat on Si is 0.95 eV, with chemical potentials, counted from the elements at 0 K, of −0.41 eV for Pd and −1.23 eV for Si, in equilibrium with elemental Co, solid FeCo from the Materials Project and solid Pd₂Si from the Materials Project. The higher the heat at saturation, the less dissolves.", "With the Pd on Si, relaxing moves the nearest atoms: 8 Co by 0.10 Å outwards; 6 Fe by 0.05 Å inwards. The Pd stays on the site, and as nearest neighbours has 8 Co at 2.52 Å and 6 Fe at 2.75 Å. By the cell's stress and the host's bulk modulus, each atom of Pd would swell the crystal by 1.2 Å³, or 11% of a mean atom's volume. The Pd has a moment of 0.14 μB, along the host's. It changes the crystal's net moment by −3.50 μB.", "On Fe the Pd would change the volume by +0.9 Å³, has a moment of 0.17 μB against the host's, and has 8 Co at 2.54 Å and 6 Si at 2.76 Å. On Co it would change the volume by +6.7 Å³, has a moment of 0.28 μB along the host's, and has 4 Si at 2.48 Å, 4 Fe at 2.51 Å and 6 Co at 2.80 Å.", "No site between the atoms was calculated. Each cell was relaxed again after the Pd had been pushed 0.3 Å off its place, so that no symmetry could hold it. That gained no more than 0.02 eV. A lower form may still have been missed. Zero-point motion and the entropy of vibrations are left out."]}, "run_times": {"this_property": ["Choice of a supercell: 3 s on 16 vCPUs (AMD EPYC).", "r²SCAN single point, 3 runs (4 atoms, 3,456 k-points, spin-polarised): 11 to 13 s each on 4 vCPUs (AMD EPYC), summing to 36 s.", "r²SCAN single point, 9 runs (64 atoms, spin-polarised): from 22 s (3×3×3 k-mesh) to 2.2 min (6×6×6 k-mesh) on 16 vCPUs (AMD EPYC), summing to 8.2 min.", "r²SCAN relaxation in a fixed cell, 9 runs (64 atoms, 3×3×3 k-mesh, spin-polarised): from 28 s (4 steps) to 4.9 min (6 steps) on 16 vCPUs (AMD EPYC), summing to 17 min.", "Together these used 6.8 vCPU-hours.", "Its runs, timed or not, include those on the perfect crystal, but not any shared ones behind its elements' energies and its competing phases."]}}